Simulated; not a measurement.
{"fragment": "NH3", "formula": "H3N", "face": "Ni(111)", "about": "Part of a network of reactions for the thermal atomic layer deposition of Ni on itself. The slab was cut from the crystal at rev-vdW-DF2's lattice (a = 3.497 Å), and is 6.1 Å thick, with its lowest 50% of atoms held. It's a magnet in rev-vdW-DF2, with up to 0.7 μB on an atom, and the learned potentials that proposed its structures take no spin. In rev-vdW-DF2's tests of this slab with Cl, CO and an adatom, a finer k-mesh than the energies' moved an energy of adsorption by up to 0.01 eV (0.8%), a wider cell (where the site was the same) by 0.007 eV (0.4%), and more held layers by 0.01 eV (0.6%), where the percentages are of those energies' mean size. r²SCAN+rVV10 makes the clean slab a stronger magnet than rev-vdW-DF2 does (0.81 μB an atom against 0.65), and can stand apart on it: counted from CH₄ and H₂, it puts a C atom 0.48 eV higher, against at most 0.13 on the pure metals without spin.", "method": "Plane-wave PAW DFT. rev-vdW-DF2 made the structures and vibrations, from starts that learned potentials proposed, and r²SCAN+rVV10, optB88-vdW and RPBE are single points on those structures. optB88-vdW is close kin to rev-vdW-DF2, so their agreement shows little, and RPBE has no dispersion, so it binds large fragments too weakly. A star marks what is adsorbed. Each fragment is alone in its cell on a clean face, where a film that grows is crowded and rough. Energies are electronic, with no zero-point energy unless they say so. The slab is Ni64, with its lowest 32 atoms held, in a cell of 0.85 nm² by 22.5 Å, with a dipole correction. Its k-mesh is 2×2 shifted for structures and 3×3 shifted for energies, which are extrapolated from a Gaussian smearing of 0.2 eV. Each energy had a search for lower electronic states. rev-vdW-DF2's also tested for a magnet, and the other methods have spin only where it found one. Free molecules and solids were relaxed in rev-vdW-DF2 too, in cells and meshes of their own, and each method has one cutoff for them and the slab. Atoms count as bonded within 1.22 times the sum of their covalent radii plus 0.1 Å, and hollows of different stacking aren't told apart. Wavenumbers are with the slab held still, so by the reduced mass the stretch of a bond to one of its atoms is too low, by up to about half where that atom is much the lighter.", "search": "The learned potential PET-MAD relaxed 32 starts, which were made by docking it at random sites. It then tried 16 changes to the lowest. Another learned potential relaxed 96 more starts. DFT relaxed 1 of the proposed structures.", "known_errors": ["Against 9 binding energies of H, O and small molecules on Ru, Rh and Ir, derived from measurements, the mean absolute error was 0.33 eV (29% of the mean size) in rev-vdW-DF2, 0.49 (43%) in r²SCAN+rVV10, 0.33 (29%) in optB88-vdW and 0.29 (25%) in RPBE. In rev-vdW-DF2, all of them were too strong. RPBE's error is mostly that of NH₃ and two alkanes, which it binds too weakly or not at all. In rev-vdW-DF2, 7 differences between them of over 0.2 eV (0.61 on average) were 25% off, and 100% had the right sign. So rev-vdW-DF2 missed our pass mark (0.2 eV and 25%, with differences under 50% off and 85% right in sign). Trends between faces are barely tested. No measured case had a halogen, a precursor or a large ligand, or was on Mo or a compound.", "A random 75 early fragments were searched again, about three times as hard and from another seed. In rev-vdW-DF2 that found a state over 0.1 eV lower (3% of a mean formation energy) in 6 of them, by at most 0.8 eV. The larger ones among them had had about 50 to 65 starts on PET-MAD, where later ones have 112."], "adsorption_energy_eV": {"reaction": "NH3(g) → NH3*", "rev-vdW-DF2": -0.98, "r²SCAN+rVV10": -1.05, "optB88-vdW": -0.99, "RPBE": -0.47, "range": "0.58 eV, 66% of their mean size (0.07 eV without RPBE)", "signs": "agree"}, "desorption": {"about": "Whole, by detailed balance with an ideal gas, assuming that every collision sticks with no barrier, on 15 sites a nm². It may react sooner. The adsorbate's atoms vibrate harmonically on a rigid slab, with imaginary modes and those under 50 cm⁻¹ raised to that, which understates the entropy of what is loosely bound.", "°C": [200, 300, 400], "rev-vdW-DF2_zero_point_change_on_adsorbing_eV": 0.1, "free_energy_of_adsorption_at_10_Pa_eV": {"rev-vdW-DF2": [0.14, 0.35, 0.56], "r²SCAN+rVV10": [0.07, 0.28, 0.5], "optB88-vdW": [0.13, 0.34, 0.55], "RPBE": [0.64, 0.86, 1.07]}, "log10_rate_constant_per_s": {"rev-vdW-DF2": [5.8, 7.3, 8.4], "r²SCAN+rVV10": [5.0, 6.7, 7.9], "optB88-vdW": [5.7, 7.3, 8.4], "RPBE": [11.1, 11.8, 12.2], "range": [6.1, 5.1, 4.3], "range_without_RPBE": [0.8, 0.6, 0.5]}}, "in_rev-vdW-DF2": {"bonded": "N to 1 Ni", "bonds_to_the_slab_Å": {"N1–Ni(s)": [2.01]}, "own_bonds_Å": {"N1–H2": 1.02, "N1–H3": 1.02, "N1–H4": 1.02}, "bader_charge_e": 0.14, "bader_charges_e": {"N1": -1.01, "H2": 0.38, "H3": 0.38, "H4": 0.38}, "work_function_eV": {"clean": 5.33, "with_it": 4.24}, "d_band_centre_of_the_bonded_atoms_when_clean_eV": -1.46, "moment_of_the_cell_μB": {"clean": 41.45, "with_it": 41.21}, "largest_move_of_a_slab_atom_Å": 0.17, "wavenumbers_cm-1": "46 108 112 332 573 574 1149 1580 1581 3313 3429 3429", "structure_Å": "N1 0.00 0.00 2.18; H2 0.67 0.68 2.54; H3 -0.93 0.24 2.54; H4 0.26 -0.93 2.54; Ni(s) 0.00 0.00 0.17"}, "run_times": ["a search for a fragment's poses with the learned potential PET-MAD (68 atoms): 80 s on 16 vCPUs (AMD EPYC).", "relaxations with a learned potential, and not DFT (68 atoms): 8 s on one shared H100.", "rev-vdW-DF2 relaxation of a slab, 2 runs (64 to 68 atoms): 78 to 113 s each on 16 vCPUs (AMD EPYC).", "rev-vdW-DF2 single point on a slab, with a search for lower electronic states, 3 runs (64 to 68 atoms): 145 to 168 s each on 16 vCPUs (AMD EPYC, Intel Xeon).", "r²SCAN+rVV10 single point on a slab, with a search for lower electronic states, 2 runs (64 to 68 atoms): 487 to 550 s each on 16 vCPUs (AMD EPYC, Intel Xeon).", "optB88-vdW single point on a slab, with a search for lower electronic states, 2 runs (64 to 68 atoms): 141 to 158 s each on 16 vCPUs (AMD EPYC).", "RPBE single point on a slab, with a search for lower electronic states, 2 runs (64 to 68 atoms): 316 to 494 s each on 16 vCPUs (Intel Xeon).", "rev-vdW-DF2 force constants of an adsorbate by finite differences in the DFT code (68 atoms): 422 s on 16 vCPUs (AMD EPYC)."]}